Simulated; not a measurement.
{"formula": "Ba2Sn3O8", "space_group": "C2/m", "property": "surface energy and band edges", "of": {"face": "(1 0 0)", "termination": "Ba, with O at 1.36 Å beneath it as cut"}, "method": {"name": "r²SCAN on a slab, with HSE06 for the band edges that are marked so", "program": "dft", "known_error": "In our tests on ten faces, ionisation energies were on average 0.4 eV off in HSE06 and 0.8 in r²SCAN, and up to 1.1 and 1.7 too low (MgO), and seven faces' affinities 0.3 and 0.4 eV off on average, and up to 0.9 and 1.2; the surface energy is untested."}, "notes": ["The cut breaks 16.9 Ba–O (2.73 to 2.87 Å) bonds per nm², for the two new faces together.", "The slab is bare and stoichiometric. A learned potential (PET-OMat) chose its cut and starting positions, from which r²SCAN relaxed it, with its middle held. A reconstruction may have been missed.", "The values leave out spin–orbit coupling.", "The remaining notes are on the crystal's structure and ground state.", "The gap in r²SCAN is typically 20 to 30% too narrow, by our tests."], "values": {"surface_energy_J_per_m2": 0.64, "ionisation_energy_eV": 3.23, "electron_affinity_eV": 0.38, "ionisation_energy_hse06_eV": 3.93, "electron_affinity_hse06_eV": 0.07, "tensile_surface_stress_averaged_over_directions_N_per_m": 0.1, "outer_atoms_move_out_from_slab_middle_A": {"Ba": -0.26}}, "structure": {"cell": {"a": 12.628, "b": 6.49, "c": 5.475, "beta": 110.01}, "sites": [["Ba", "4i", 0.2822, 0, 0.832], ["Sn", "2a", 0, 0, 0], ["Sn", "4h", 0, 0.2594, 0.5], ["O", "4i", 0.0914, 0, 0.4031], ["O", "4i", 0.3966, 0, 0.5215], ["O", "8j", 0.0929, 0.2169, 0.8853]], "relaxed_in": "r²SCAN", "starting_structure": "a calculated one, made by putting other elements into a structure from the Materials Project or the Crystallography Open Database and relaxing it with the learned potential PET-OMat", "slab": {"atoms": 39, "thickness_A": 17.8, "surface_cell": {"a": 5.48, "b": 6.49, "gamma": 90.0}}}, "ground_state": {"method": "r²SCAN", "program": "dft", "energy_above_hull_meV_per_atom": 46, "magnetic_order": "none"}, "run_times": {"this_property": ["The learned potential PET-OMat, first guess at the structure, which DFT may not use (13 atoms): 10 s on 4 vCPUs (Intel Xeon).", "The learned potential PET-OMat, screening and relaxations of candidate slabs, 3 runs (at most 128 atoms): from 46 s (1 face) to 9.7 min (15 faces) on 16 vCPUs, summing to 12 min.", "r²SCAN relaxation in a fixed cell, 2 runs (26 atoms, 9 k-points, cell with vacuum): 31 s (5 steps) and 44 s (6 steps) on 4 vCPUs (Intel Xeon).", "r²SCAN relaxation in a fixed cell, 4 runs (cell with vacuum): from 15 s (39 atoms, 9 k-points, 5 steps) to 47 s (78 atoms, 6 k-points, 5 steps) on 16 vCPUs (AMD EPYC), summing to 1.9 min.", "r²SCAN single point, 7 runs: from 10 s (13 atoms, 72 k-points) to 56 s (26 atoms, 12 k-points, cell with vacuum) on 4 vCPUs, summing to 2.5 min.", "r²SCAN single point, 5 runs (cell with vacuum): from 15 s (52 atoms, 4 k-points) to 35 s (78 atoms, 9 k-points) on 16 vCPUs (AMD EPYC), summing to 1.9 min.", "r²SCAN single point with band energies, 3 runs (cell with vacuum): from 33 s (39 atoms, 16 k-points, bands at 22 k-points) to 69 s (78 atoms, 9 k-points, bands at 20 k-points) on 16 vCPUs (AMD EPYC), summing to 2.4 min.", "r²SCAN single point with band energies, 2 runs (13 atoms, bands at 1 k-point): 9 s (32 k-points) and 11 s (48 k-points) on 4 vCPUs (AMD EPYC).", "HSE06 single point with band energies (13 atoms, 48 k-points, bands at 3 k-points): 21 s on 16 vCPUs (AMD EPYC).", "HSE06 single point, 3 runs (cell with vacuum): from 2.2 min (26 atoms, 6 k-points) to 48 min (52 atoms, 4 k-points) on 16 vCPUs (AMD EPYC), summing to 54 min.", "Together these used 20 vCPU-hours.", "These runs were for 3 cuts of its faces together."]}}